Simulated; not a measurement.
{"formula": "La2Y3S4", "space_group": "C2/m", "property": "electric field gradients and quadrupole couplings", "method": {"name": "r²SCAN", "program": "dft", "known_error": "In our tests on 74 crystals, 83 quadrupole couplings of various elements lay typically 10% from the measured ones, and within 25% four times in five, though small ones can be far off."}, "notes": ["The gradients are for atoms at rest. Vzz is the tensor's principal value of largest size. A coupling is the size of eQVzz/h, for the isotope's tabulated quadrupole moment Q (Stone, IAEA, INDC(NDS)-0833, 2021). A site's number counts its element's sites in the structure's order."], "caution": "Some of these results are doubtful; see the notes after them.", "values": {"sites": {"La": {"Vzz_1e21_V_per_m2": -2.1, "asymmetry": 0.63, "Vzz_axis": "at 69° to its shortest bond (to S)", "isotope": "139La", "quadrupole_coupling_size_MHz": 10.5, "highest_NQR_line_MHz": 2.14}, "Y1": {"Vzz_1e21_V_per_m2": -1.84, "asymmetry": 0.13}, "Y2": {"Vzz_1e21_V_per_m2": -0.73, "asymmetry": 0.67}, "S1": {"Vzz_1e21_V_per_m2": 0.36, "asymmetry": 0.08, "isotope": "33S", "quadrupole_coupling_size_MHz": 0.597, "highest_NQR_line_MHz": 0.299}, "S2": {"Vzz_1e21_V_per_m2": -0.32, "asymmetry": 0.97, "isotope": "33S", "quadrupole_coupling_size_MHz": 0.53, "highest_NQR_line_MHz": 0.304}}}, "structure": {"cell": {"a": 13.026, "b": 3.931, "c": 9.852, "beta": 118.12}, "sites": [["La", "4i", 0.4004, 0, 0.5913], ["Y", "2a", 0, 0, 0], ["Y", "4i", 0.2055, 0, 0.8072], ["S", "4i", 0.1955, 0, 0.2842], ["S", "4i", 0.3954, 0, 0.0925]], "relaxed_in": "r²SCAN", "starting_structure": "a calculated one from the Alexandria database"}, "ground_state": {"method": "r²SCAN", "program": "dft", "energy_above_hull_meV_per_atom": 51, "magnetic_order": "none"}, "notes_on_the_results": {"notes": ["At Y1, Y2, S1 and S2, a coarser mesh of k-points may change the gradient by up to a quarter, or by 0.04 × 10²¹ V/m² where it is small.", "Where the asymmetry is near 1, Vzz's sign and axis say little."]}, "run_times": {"this_property": ["r²SCAN single point with electric field gradients, 2 runs (9 atoms): 17 s (864 k-points) and 28 s (2,100 k-points) on 16 vCPUs (AMD EPYC)."]}}